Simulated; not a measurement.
{"formula": "SrCu2(BO3)2", "space_group": "I-42m", "property": "phonon spectrum", "method": {"name": "harmonic phonons by finite displacements in r²SCAN", "program": "The DFT code for the forces and phonopy 4.13 for the interpolation, with our own scripts for the force constants and sums", "known_error": "In our tests of r²SCAN on magnetic insulators, mostly with a U, the highest optical frequency at Γ, without any longitudinal shift, was typically 1% from the measured one and at worst 35% (17 crystals), and the entropy, which lacks the spins' part, up to 22% too low (4)."}, "notes": ["The force constants are from frozen waves at 6 distinct wavevectors, on a superlattice that is at least 13 Å across.", "Its magnetic state has less symmetry than its space group, as has any distortion that comes with it, which can split modes, and where it makes two kinds of one named point, the softer is listed.", "The LO–TO splitting is from Born charges and ε∞ found by perturbation theory with PBEsol+U, on the crystal as relaxed in PBEsol+U, with a U of 7 eV on Cu, so the longitudinal modes and the highest frequency are less sure than the rest.", "The optical frequencies at Γ are without the shift of the longitudinal modes.", "The sums over the modes are given whether or not the crystal survives to each temperature, and leave out anharmonicity, thermal expansion and the spins' part.", "An instability between the calculated wavevectors could be missed, as could a weak one to a uniform strain.", "The Debye temperature is that of a Debye spectrum with the same mean frequency, and can lie far from the usual one, which rests on the sound waves.", "The dispersion's lines are in the reciprocal axes of the conventional cell, and run from Γ up to the wave that doubles the primitive cell. A point with * is interpolated, which is least sure for the lowest branches, and can make a real mode imaginary. At ζ = 0 the longitudinal modes have their shift for that direction. The moments make some equivalent directions unlike. Each line is only one of those, and its indices don't say which.", "Wavevectors q are in the reciprocal axes of the conventional cell. After ≡ comes the shortest equivalent one.", "The remaining notes are on the crystal's structure and ground state.", "A non-collinear magnetic order, of which none was calculated, may be lower.", "r²SCAN can choose the wrong magnetic order, or give one to a crystal that really has none."], "caution": "The crystal's structure or ground state is in some doubt; see the notes after the results.", "structure": {"cell": {"a": 8.999, "c": 6.68}, "sites": [["Sr", "4c", 0, 0.5, 0], ["Cu", "8i", 0.1148, 0.1148, 0.2232], ["B", "8i", 0.2042, 0.2042, 0.7582], ["O", "8i", 0.0982, 0.0982, 0.7872], ["O", "16j", 0.1462, 0.328, 0.2447]], "relaxed_in": "r²SCAN", "starting_structure": "a calculated one from the Materials Project"}, "values": {"has_imaginary_modes": false, "highest_frequency_cm-1": 1424, "optical_frequencies_at_gamma_cm-1": [42, 80, 80, 90, 108, 108, 111, 115, 115, 117, 137, 137, 145, 159, 159, 164, 192, 196, 208, 212, 212, 227, 227, 231, 265, 278, 296, 310, 310, 312, 317, 375, 418, 418, 438, 438, 439, 450, 474, 604, 659, 659, 660, 676, 676, 678, 678, 686, 692, 708, 708, 937, 937, 958, 958, 1203, 1237, 1240, 1240, 1332, 1332, 1353, 1380], "highest_longitudinal_frequency_at_gamma_cm-1": 1400, "frequencies_at_zone_boundary_cm-1": {"q = (1/2, 1/2, 0)": [34, 50, 51, 81, 93, 97, 99, 104, 106, 107, 118, 118, 131, 146, 148, 149, 160, 162, 172, 181, 194, 211, 217, 226, 230, 231, 241, 256, 263, 273, 282, 286, 331, 355, 373, 379, 425, 426, 465, 466, 467, 476, 633, 636, 655, 660, 674, 676, 678, 679, 688, 699, 708, 709, 936, 940, 955, 957, 1220, 1221, 1240, 1264, 1332, 1352, 1365, 1414], "q = (1/2, 0, 1/2)": [45, 59, 78, 83, 96, 98, 104, 109, 112, 116, 136, 136, 146, 150, 154, 157, 160, 162, 168, 169, 192, 195, 204, 205, 236, 238, 250, 253, 257, 263, 304, 304, 328, 329, 392, 393, 432, 434, 446, 448, 467, 467, 629, 630, 662, 663, 676, 678, 685, 685, 697, 699, 701, 702, 938, 938, 955, 956, 1220, 1221, 1250, 1251, 1330, 1334, 1372, 1388], "q = (0, 0, 1) ≡ (1, 0, 0)": [50, 60, 72, 72, 73, 79, 79, 98, 98, 104, 104, 125, 129, 131, 131, 146, 168, 170, 186, 200, 207, 207, 209, 224, 224, 233, 233, 255, 262, 312, 312, 314, 316, 320, 376, 422, 422, 439, 439, 441, 462, 468, 607, 657, 663, 663, 669, 669, 679, 679, 691, 695, 707, 710, 940, 940, 952, 957, 1220, 1222, 1222, 1312, 1327, 1329, 1330, 1424]}, "dispersion_cm-1": {"(ζ, 0, 0)": {"ζ = 0": [0, 0, 0, 42, 80, 80, 90, 108, 108, 111, 115, 115, 117, 137, 145, 150, 159, 161, 164, 192, 196, 208, 212, 212, 227, 227, 231, 265, 278, 296, 310, 313, 317, 325, 375, 418, 436, 438, 439, 450, 455, 474, 604, 659, 660, 665, 676, 678, 678, 681, 687, 692, 708, 709, 937, 937, 958, 958, 1203, 1237, 1240, 1256, 1332, 1353, 1379, 1400], "ζ = 1/2*": [28, 49, 63, 80, 86, 87, 97, 102, 103, 118, 121, 127, 134, 142, 151, 157, 160, 162, 165, 167, 169, 203, 209, 222, 231, 242, 247, 257, 260, 272, 294, 317, 328, 331, 392, 395, 431, 435, 441, 454, 468, 469, 628, 631, 662, 667, 677, 677, 680, 681, 684, 691, 708, 709, 936, 939, 956, 957, 1212, 1228, 1230, 1278, 1327, 1346, 1364, 1414], "ζ = 1": [50, 60, 72, 72, 73, 79, 79, 98, 98, 104, 104, 125, 129, 131, 131, 146, 168, 170, 186, 200, 207, 207, 209, 224, 224, 233, 233, 255, 262, 312, 312, 314, 316, 320, 376, 422, 422, 439, 439, 441, 462, 468, 607, 657, 663, 663, 669, 669, 679, 679, 691, 695, 707, 710, 940, 940, 952, 957, 1220, 1222, 1222, 1312, 1327, 1329, 1330, 1424]}, "(ζ, ζ, 0)": {"ζ = 0": [0, 0, 0, 42, 80, 80, 90, 108, 108, 111, 115, 115, 117, 137, 145, 150, 159, 161, 164, 192, 196, 208, 212, 212, 227, 227, 231, 265, 278, 296, 310, 313, 317, 325, 375, 418, 436, 438, 439, 450, 455, 474, 604, 659, 660, 665, 676, 678, 678, 681, 687, 692, 708, 709, 937, 937, 958, 958, 1203, 1237, 1240, 1256, 1332, 1353, 1379, 1400], "ζ = 1/4*": [17, 44, 56, 69, 80, 88, 102, 104, 107, 112, 115, 129, 134, 139, 141, 149, 154, 158, 165, 169, 191, 208, 212, 226, 229, 231, 238, 261, 275, 279, 290, 295, 326, 349, 375, 405, 420, 430, 456, 459, 464, 473, 617, 645, 662, 662, 676, 677, 678, 681, 689, 691, 708, 709, 936, 938, 957, 957, 1208, 1232, 1240, 1260, 1332, 1351, 1373, 1407], "ζ = 1/2": [34, 50, 51, 81, 93, 97, 99, 104, 106, 107, 118, 118, 131, 146, 148, 149, 160, 162, 172, 181, 194, 211, 217, 226, 230, 231, 241, 256, 263, 273, 282, 286, 331, 355, 373, 379, 425, 426, 465, 466, 467, 476, 633, 636, 655, 660, 674, 676, 678, 679, 688, 699, 708, 709, 936, 940, 955, 957, 1220, 1221, 1240, 1264, 1332, 1352, 1365, 1414]}, "(0, 0, ζ)": {"ζ = 0": [0, 0, 0, 42, 80, 80, 104, 108, 108, 111, 115, 115, 117, 137, 137, 145, 159, 159, 164, 192, 196, 212, 212, 227, 227, 231, 265, 276, 278, 296, 310, 310, 314, 317, 375, 418, 418, 438, 438, 440, 450, 474, 604, 659, 659, 660, 676, 676, 678, 686, 692, 706, 708, 708, 937, 937, 958, 958, 1203, 1237, 1240, 1240, 1332, 1332, 1353, 1387], "ζ = 1/2*": [39, 39, 46, 68, 89, 90, 110, 110, 120, 120, 120, 123, 124, 137, 143, 153, 169, 180, 190, 191, 196, 196, 211, 211, 225, 225, 238, 259, 272, 305, 312, 312, 313, 317, 375, 422, 422, 438, 438, 440, 456, 467, 606, 659, 660, 660, 669, 669, 688, 694, 697, 697, 700, 712, 939, 939, 954, 957, 1213, 1230, 1230, 1270, 1330, 1331, 1336, 1403], "ζ = 1": [50, 60, 72, 72, 73, 79, 79, 98, 98, 104, 104, 125, 129, 131, 131, 146, 168, 170, 186, 200, 207, 207, 209, 224, 224, 233, 233, 255, 262, 312, 312, 314, 316, 320, 376, 422, 422, 439, 439, 441, 462, 468, 607, 657, 663, 663, 669, 669, 679, 679, 691, 695, 707, 710, 940, 940, 952, 957, 1220, 1222, 1222, 1312, 1327, 1329, 1330, 1424]}}, "density_of_states": {"bin_width_cm-1": 100, "percent_of_modes": [10, 23, 15, 7, 10, 0, 15, 3, 0, 6, 0, 0, 6, 5, 1]}, "mean_frequency_cm-1": 480, "mean_frequency_by_element_cm-1": {"Sr": 129, "Cu": 215, "B": 894, "O": 489}, "debye_temperature_of_the_mean_frequency_K": 921, "widest_gap_cm-1": 245, "branch_groups": [{"branches": 34, "range_cm-1": [0, 355], "kinetic_energy_percent": {"O": 47, "Cu": 29, "Sr": 18}}, {"branches": 8, "range_cm-1": [373, 476], "kinetic_energy_percent": {"O": 71, "Cu": 23}}, {"branches": 12, "range_cm-1": [604, 712], "kinetic_energy_percent": {"O": 68, "B": 30}}, {"branches": 2, "range_cm-1": [936, 940], "kinetic_energy_percent": {"O": 99}}, {"branches": 2, "range_cm-1": [952, 958], "kinetic_energy_percent": {"O": 98}}, {"branches": 4, "range_cm-1": [1203, 1312], "kinetic_energy_percent": {"B": 72, "O": 28}}, {"branches": 3, "range_cm-1": [1324, 1380], "kinetic_energy_percent": {"B": 74, "O": 26}}, {"branches": 1, "range_cm-1": [1387, 1424], "kinetic_energy_percent": {"B": 72, "O": 28}}], "zero_point_energy_meV_per_atom": 89.3, "vibrational_free_energy_meV_per_atom": {"50 K": 89, "100 K": 87, "200 K": 77, "298 K": 60, "600 K": -23, "1000 K": -184}, "vibrational_entropy_J_per_K_mol_atoms": {"50 K": 1.8, "100 K": 5.8, "200 K": 13.3, "298 K": 19.3, "600 K": 32.7, "1000 K": 44.3}, "isochoric_heat_capacity_J_per_K_mol_atoms": {"50 K": 3.6, "100 K": 8.1, "200 K": 13.5, "298 K": 16.7, "600 K": 21.5, "1000 K": 23.5}, "isochoric_specific_heat_at_298_K_J_per_g_K": 0.552, "mean_on_site_force_constant_N_per_m": {"Sr": 100, "Cu": 254, "B": 625, "O": 331}, "rms_displacement_along_one_axis_at_298_K_Å": {"Sr": 0.094, "Cu": 0.106, "B": 0.095, "O": 0.12}, "rms_displacement_along_one_axis_at_0_K_Å": {"Sr": 0.042, "Cu": 0.045, "B": 0.055, "O": 0.063}, "rms_displacement_by_axis_at_298_K_Å": {"Sr": {"c": 0.099, "perpendicular to c": 0.092}, "Cu": {"c": 0.154, "perpendicular to c": 0.071}, "B": {"c": 0.127, "perpendicular to c": 0.073}, "O": {"c": 0.178, "perpendicular to c": 0.076}}}, "ground_state": {"method": "r²SCAN", "program": "dft", "energy_above_hull_meV_per_atom": 35, "magnetic_order": "antiferromagnetic"}, "notes_on_the_results": {"notes": ["The zone's boundary is listed only where a wave doubles the cell. The softest mode there has 44% of its kinetic energy on Sr, 33% on O and 18% on Cu, and moves the atoms mostly along c.", "The forces are those of its calculated antiferromagnetic order at 0 K.", "The remaining notes are on the crystal's structure and ground state.", "The crystal's relaxation began in space group I4cm with 22 atoms in the primitive cell, and didn't keep that symmetry.", "Without a U, the gap in r²SCAN of a compound with moments on an open d shell can be several times too narrow."]}, "run_times": {"this_property": ["r²SCAN single point, 301 runs (spin-polarised): from 33 s (44 atoms, 64 k-points) to 3.1 min (88 atoms, 32 k-points) on 16 vCPUs, summing to 8.8 h.", "PBEsol+U single point, 2 runs (44 atoms, 16 k-points, spin-polarised): 45 to 52 s each on 4 vCPUs (AMD EPYC).", "PBEsol+U single point (44 atoms, 96 k-points, spin-polarised): 84 s on 16 vCPUs (AMD EPYC).", "PBEsol+U search for the lowest filling of the orbitals (44 atoms, 9 k-points, spin-polarised, light settings): 76 s on 4 vCPUs (AMD EPYC).", "PBEsol+U relaxation (44 atoms, 16 k-points, spin-polarised, 8 steps): 40 s on 16 vCPUs (AMD EPYC).", "PBEsol+U single point with band energies, 2 runs (44 atoms, 96 k-points, spin-polarised): 89 s (bands at 38 k-points) and 2.9 min (bands at 58 k-points) on 16 vCPUs (AMD EPYC).", "PBEsol+U DFPT permittivity and Born charges with their ground state (44 atoms, 30 k-points, 36-point k-mesh for the field's response in a reduced basis, spin-polarised): 16 min on 16 vCPUs (AMD EPYC).", "phonopy, phonon spectrum and thermal properties from given force constants (22 atoms): 8 s on 4 vCPUs (AMD EPYC).", "phonopy, phonon density of states from given force constants (22 atoms): 5 s on 4 vCPUs (AMD EPYC).", "phonopy, phonon dispersion from given force constants (22 atoms): 2 s on 4 vCPUs (AMD EPYC).", "Together these used 147 vCPU-hours."]}}